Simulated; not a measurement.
{"formula": "Nb3VS8", "space_group": "R-3m", "property": "altermagnetism and spin splitting", "method": {"name": "r²SCAN+rVV10", "program": "dft", "known_error": "Its classing of a given order agreed with a second analysis for all 137 antiferromagnets in our tests, so it is as sure as the calculated order and structure."}, "notes": ["The remaining notes are on the crystal's structure and ground state.", "Without a U, r²SCAN+rVV10 can turn an insulating sulfide or selenide with moments into a metal, as r²SCAN did GaV₄S₈ in our tests, though most such metals had no gap in HSE06 either.", "r²SCAN+rVV10 can give a metal moments that are too large, or that the real one lacks, and can choose the wrong order."], "caution": "The crystal's structure or ground state is in some doubt; see the notes after the results.", "structure": {"cell": {"a": 6.748, "c": 18.057}, "sites": [["Nb", "9d", 0.5, 0, 0.5], ["V", "3b", 0, 0, 0.5], ["S", "6c", 0, 0, 0.2511], ["S", "18h", 0.164, 0.836, 0.582]], "relaxed_in": "r²SCAN+rVV10", "starting_structure": "a calculated one from the Alexandria database"}, "values": {"is_altermagnet": false, "largest_spin_moment_within_a_sphere_μB": 1.55}, "ground_state": {"method": "r²SCAN+rVV10", "program": "dft", "energy_above_hull_meV_per_atom": 64, "magnetic_order": "antiferromagnetic"}, "notes_on_the_results": {"notes": ["In the calculated order, spins are opposed in 2/3 of the V–V pairs at 6.75 Å and in 2/3 at 7.17 Å. The real crystal's pattern can be another.", "It isn't an altermagnet, since a translation takes one spin's atoms to the other's, which makes the two spins' bands the same at every k-point. None of the orders that were searched is one.", "The remaining notes are on the crystal's structure and ground state.", "A non-collinear magnetic order, of which none was calculated, is likely to be lower."]}}